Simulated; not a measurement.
{"material": "amorphous SiO₂/largely crystalline HfO₂ with an oxide layer of 75% U and 25% Be", "family": "dipole layers between amorphous silica and largely crystalline hafnia", "design": {"dopant": "Be", "codopant": "U", "share": 75}, "added_cations_1e14_per_cm2": {"Be": 1.81, "U": 5.44}, "method": "Learned potentials made this structure. NEP89 quenched the two films, and PET-MAD relaxed them, and then, with every mass set to 25 u, melted the middle of the stack at 5000 K, held it at 3200 K for 4.5 ps, cooled it to 1400 K in 9 ps and then to 100 K, and relaxed it. r²SCAN at 500 eV (PAW, Γ point, dipole correction) then relaxed it for up to 12 steps, towards 0.12 eV/Å. Atoms tagged 0 stayed where the potentials put them, and those tagged 2 moved as one body. The undoped stacks' and crystalline oxides' values were calculated beforehand in the DFT code, with the same PAW files. A threshold shift is the vacuum step of a blank, which is the same stack with a layer of HfO₂, less this stack's.", "check_against_measurements": "This method missed its check: for six elements, differences between mean shifts were 0.32 V off, where 0.25 was allowed and predicting no change gives 0.44. That supports a large change's direction, and not its size. The other quantities are unchecked. No measured shift was compared for Be. No measured shift was compared for U.", "limits": "There is no silicon channel, gate metal or fixed charge, and the layer was put at the interface by hand. The potentials have no explicit long-range electrostatics. PET-MAD's energies favour large dipoles more than r²SCAN's do, so it probably exaggerates differences between layers. The slab's free faces can set its gap. The melt's height is fixed by an assumed volume for each oxide, which the added thickness mostly repeats.", "note": "This is one small glass. Its step scatters from glass to glass by 0.6 to 1.2 V, depending on the layer, so only the mean of many is a prediction. A state's shares are as the DFT code divides it among the atoms, and another division would give other shares.", "zero_of_the_shifts": "The blank only adds HfO₂ to HfO₂, which should shift nothing, yet its vacuum step lies 0.26 ± 0.05 V from that of the stack with no layer, for an unknown cause. So the zero of these shifts is unsure by about that much, and those from the blank were mostly more negative than the measured ones. This layer's mean shift is negative from the blank and positive from the stack with no layer, so the calculation doesn't show which way it moves a threshold.", "threshold_shift_of_all_cells_V": {"mean": -0.044, "standard_error": 0.062, "cells": 123, "mean_from_the_stack_with_no_layer": 0.228}, "r2SCAN": {"vacuum_step_hafnia_less_silica_eV": -1.748, "slab_gap_eV": 1.654, "highest_filled_state_shares": {"O": 0.95, "Si": 0.0, "Hf": 0.05, "U": 0.0, "Be": 0.0}, "lowest_empty_state_shares": {"O": 0.09, "Si": 0.0, "Hf": 0.0, "U": 0.91, "Be": 0.0}, "threshold_shift_V": 0.155, "largest_force_left_eV_per_angstrom": 0.119, "dopants": {"Be": {"effective_coordination_number": 2.98, "oxygen_bond_angstrom": 1.548, "share_of_its_oxygens_on_Si": 0.17, "share_of_its_oxygens_on_Hf": 0.33}, "U": {"effective_coordination_number": 5.1, "oxygen_bond_angstrom": 2.052, "share_of_its_oxygens_on_Si": 0.1, "share_of_its_oxygens_on_Hf": 0.72}}, "Si_O_Si_bridges": 42, "oxygens_on_one_Si": 12, "O_O_bonds": 0}, "structure_from_the_learned_potentials": {"cell_angstrom": [10.5, 10.5, 30.0], "elements": "O O O Si O O Si O O Si Si Si O O Si Si O Si O Si O Si Si Si O O Si O Si O O O Si Si O O Si O O Si O O Si O O O O O O O O O O Si O Si Si O O Si O O O O O O O O Si O O O O O O O Hf Hf Hf Hf Hf Hf O Hf O Hf O O O O Hf O Hf O O O Hf O O Hf O O O O O O Hf Hf O O O O Hf Hf O O O O O O O O O O Hf O O O O O Hf Hf Hf Hf O Hf O Hf O O O O O Hf O U U O O U O Be O O O O O O O O O O U O U O O O Be O O U", "tags": "1001000010000011101111011111001000101000010000101111001100011000011101012112222121111112122211222211221111112121212121112122212122112222121212211111111111111111111111111111", "positions_angstrom": [[1.395, 10.359, 12.902], [1.394, 6.51, 7.508], [8.62, 4.161, 5.25], [0.612, 6.658, 11.072], [8.257, 10.079, 8.79], [5.277, 7.773, 5.722], [3.845, 8.242, 6.29], [9.301, 0.424, 6.688], [5.525, 8.576, 9.848], [4.896, 7.31, 9.0], [1.675, 0.043, 8.876], [8.517, 4.153, 8.378], [9.757, 8.275, 7.422], [2.667, 0.768, 7.839], [6.966, 9.474, 9.903], [6.787, 1.701, 11.016], [5.657, 2.232, 12.093], [6.628, 7.547, 6.576], [4.327, 6.04, 9.768], [1.752, 0.975, 11.811], [4.025, 2.144, 9.966], [7.302, 7.774, 12.349], [4.367, 3.67, 6.293], [3.363, 0.504, 19.832], [8.182, 1.4, 11.704], [9.935, 5.832, 11.76], [8.481, 5.199, 11.398], [1.045, 7.886, 12.02], [2.022, 5.938, 6.125], [6.277, 7.185, 8.143], [7.755, 8.706, 11.082], [3.202, 4.806, 6.158], [3.911, 0.792, 6.828], [8.727, 9.536, 7.339], [6.52, 2.642, 9.663], [3.847, 7.892, 7.894], [1.324, 8.814, 13.309], [3.892, 2.138, 5.87], [4.679, 3.568, 7.882], [0.535, 7.675, 8.228], [0.061, 2.708, 6.419], [2.2, 5.561, 14.514], [7.195, 4.681, 5.92], [7.486, 8.92, 6.508], [1.434, 8.998, 8.472], [0.747, 5.16, 5.408], [0.318, 8.714, 14.524], [3.81, 9.864, 6.047], [0.032, 7.17, 9.66], [6.252, 0.296, 10.44], [2.515, 8.436, 16.599], [3.091, 1.724, 12.373], [7.202, 4.192, 7.458], [10.064, 4.243, 6.07], [7.306, 6.248, 11.803], [3.457, 5.588, 11.074], [5.148, 2.332, 8.811], [7.341, 6.294, 5.859], [0.371, 0.977, 8.674], [4.171, 2.566, 11.525], [2.074, 0.19, 10.426], [2.702, 7.331, 5.536], [9.688, 4.899, 7.521], [8.979, 2.593, 8.495], [5.714, 4.137, 5.442], [1.885, 5.7, 10.75], [3.859, 4.136, 11.598], [8.372, 4.874, 9.804], [9.943, 1.676, 7.543], [3.82, 6.595, 12.249], [5.21, 1.019, 7.824], [8.399, 8.082, 13.474], [10.067, 0.944, 24.75], [10.099, 4.189, 21.031], [3.386, 2.066, 20.272], [1.318, 3.337, 22.734], [3.07, 4.754, 23.215], [1.318, 2.091, 24.322], [8.323, 7.336, 24.325], [6.917, 5.787, 19.12], [6.57, 4.755, 23.215], [8.279, 3.28, 20.569], [10.41, 0.868, 17.222], [6.812, 0.824, 18.814], [4.908, 4.789, 19.046], [1.415, 3.387, 20.581], [6.858, 10.202, 14.626], [8.329, 8.585, 22.742], [5.71, 10.305, 17.187], [1.319, 5.864, 22.935], [10.07, 10.0, 23.228], [1.321, 8.586, 22.742], [9.867, 7.358, 17.638], [0.776, 1.58, 20.165], [10.074, 8.632, 24.704], [3.069, 8.634, 24.698], [8.319, 2.089, 24.32], [3.067, 3.387, 24.69], [7.793, 1.145, 16.991], [5.1, 4.435, 16.763], [10.068, 3.385, 24.695], [4.818, 0.616, 22.931], [1.232, 6.719, 18.523], [4.883, 10.483, 19.43], [9.84, 9.742, 20.955], [3.133, 9.951, 21.056], [4.798, 8.596, 20.572], [8.112, 8.568, 20.594], [4.821, 5.868, 22.927], [8.052, 9.737, 18.98], [6.567, 3.386, 24.686], [0.274, 8.935, 18.429], [3.067, 10.002, 23.224], [9.35, 2.204, 16.071], [3.074, 6.192, 24.743], [6.394, 7.324, 20.419], [8.321, 0.612, 22.936], [9.403, 0.898, 14.448], [8.632, 7.023, 19.201], [3.986, 0.692, 15.576], [3.069, 0.946, 24.746], [2.534, 0.133, 18.498], [1.317, 0.614, 22.937], [4.816, 3.342, 22.731], [6.568, 10.003, 23.223], [10.392, 3.59, 17.123], [6.571, 6.192, 24.742], [8.688, 1.639, 19.504], [8.325, 3.337, 22.734], [8.322, 5.865, 22.931], [9.474, 2.364, 12.896], [4.874, 3.459, 20.636], [4.817, 2.092, 24.316], [4.822, 7.338, 24.321], [10.07, 6.19, 24.747], [10.07, 4.752, 23.219], [5.041, 8.362, 15.504], [1.321, 7.337, 24.326], [6.625, 4.602, 21.071], [6.572, 8.634, 24.695], [5.694, 2.54, 17.486], [4.82, 8.59, 22.739], [6.566, 0.945, 24.744], [8.983, 9.393, 14.789], [2.833, 8.416, 13.86], [3.986, 6.882, 14.271], [3.916, 9.482, 17.05], [2.209, 2.889, 15.726], [1.908, 4.29, 18.893], [1.131, 4.547, 15.892], [8.785, 8.506, 16.493], [5.997, 8.942, 14.419], [6.561, 9.749, 21.148], [8.141, 4.3, 18.942], [3.354, 7.083, 20.693], [7.509, 2.775, 15.126], [0.556, 2.046, 11.783], [3.104, 4.494, 21.13], [3.342, 5.401, 16.965], [5.123, 5.517, 14.839], [4.754, 3.013, 15.173], [6.37, 2.152, 20.314], [6.135, 1.466, 15.637], [4.332, 7.953, 18.588], [2.986, 6.087, 19.011], [5.889, 8.084, 13.137], [10.207, 3.387, 14.573], [8.385, 3.898, 12.297], [3.453, 2.138, 15.315], [10.438, 6.104, 16.162], [6.47, 5.743, 17.208], [10.274, 0.189, 19.084]]}, "structure_after_r2SCAN": {"cell_angstrom": [10.5, 10.5, 30.0], "elements": "O O O Si O O Si O O Si Si Si O O Si Si O Si O Si O Si Si Si O O Si O Si O O O Si Si O O Si O O Si O O Si O O O O O O O O O O Si O Si Si O O Si O O O O O O O O Si O O O O O O O Hf Hf Hf Hf Hf Hf O Hf O Hf O O O O Hf O Hf O O O Hf O O Hf O O O O O O Hf Hf O O O O Hf Hf O O O O O O O O O O Hf O O O O O Hf Hf Hf Hf O Hf O Hf O O O O O Hf O U U O O U O Be O O O O O O O O O O U O U O O O Be O O U", "tags": "1001000010000011101111011111001000101000010000101111001100011000011101012112222121111112122211222211221111112121212121112122212122112222121212211111111111111111111111111111", "positions_angstrom": [[1.327, 10.384, 12.871], [1.394, 6.51, 7.508], [8.62, 4.161, 5.25], [0.654, 6.668, 11.069], [8.257, 10.079, 8.79], [5.277, 7.773, 5.722], [3.845, 8.242, 6.29], [9.301, 0.424, 6.688], [5.548, 8.564, 9.857], [4.896, 7.31, 9.0], [1.675, 0.043, 8.876], [8.517, 4.153, 8.378], [9.757, 8.275, 7.422], [2.667, 0.768, 7.839], [6.992, 9.465, 9.887], [6.774, 1.682, 11.044], [5.624, 2.202, 12.095], [6.628, 7.547, 6.576], [4.337, 6.025, 9.748], [1.702, 1.014, 11.796], [4.013, 2.152, 9.958], [7.396, 7.81, 12.315], [4.367, 3.67, 6.293], [3.685, 0.518, 19.845], [8.137, 1.419, 11.825], [9.961, 5.877, 11.768], [8.519, 5.216, 11.408], [1.133, 7.899, 11.992], [2.022, 5.938, 6.125], [6.277, 7.185, 8.143], [7.838, 8.692, 11.026], [3.202, 4.806, 6.158], [3.911, 0.792, 6.828], [8.727, 9.536, 7.339], [6.518, 2.616, 9.683], [3.847, 7.892, 7.894], [1.43, 8.841, 13.258], [3.892, 2.138, 5.87], [4.679, 3.568, 7.882], [0.535, 7.675, 8.228], [0.061, 2.708, 6.419], [2.465, 5.683, 14.406], [7.195, 4.681, 5.92], [7.486, 8.92, 6.508], [1.434, 8.998, 8.472], [0.747, 5.16, 5.408], [0.498, 8.628, 14.522], [3.81, 9.864, 6.047], [0.058, 7.161, 9.664], [6.284, 0.265, 10.475], [2.852, 8.523, 16.503], [3.047, 1.752, 12.362], [7.202, 4.192, 7.458], [10.064, 4.243, 6.07], [7.345, 6.268, 11.83], [3.506, 5.585, 11.07], [5.148, 2.332, 8.811], [7.341, 6.294, 5.859], [0.371, 0.977, 8.674], [4.155, 2.562, 11.517], [2.054, 0.213, 10.431], [2.702, 7.331, 5.536], [9.688, 4.899, 7.521], [8.979, 2.593, 8.495], [5.714, 4.137, 5.442], [1.928, 5.703, 10.8], [3.891, 4.14, 11.61], [8.385, 4.859, 9.825], [9.943, 1.676, 7.543], [3.965, 6.607, 12.223], [5.21, 1.019, 7.824], [8.49, 8.132, 13.449], [10.438, 0.933, 24.703], [10.446, 4.175, 20.984], [3.734, 2.085, 20.24], [1.689, 3.326, 22.688], [3.441, 4.744, 23.169], [1.689, 2.081, 24.275], [8.695, 7.326, 24.278], [7.246, 5.745, 19.043], [6.941, 4.745, 23.168], [8.625, 3.252, 20.523], [10.758, 1.003, 17.356], [7.22, 0.64, 18.964], [5.184, 4.868, 19.005], [1.758, 3.395, 20.563], [7.091, 10.303, 14.646], [8.7, 8.575, 22.696], [6.102, 10.362, 17.222], [1.69, 5.854, 22.888], [10.442, 9.99, 23.181], [1.692, 8.576, 22.695], [10.158, 7.379, 17.591], [1.157, 1.553, 20.234], [10.445, 8.622, 24.658], [3.44, 8.624, 24.651], [8.69, 2.079, 24.273], [3.438, 3.376, 24.644], [8.065, 1.394, 17.177], [5.33, 4.584, 16.578], [10.439, 3.375, 24.649], [5.19, 0.606, 22.885], [1.515, 6.836, 18.698], [5.175, 10.461, 19.395], [10.289, 9.592, 20.89], [3.478, 9.952, 21.048], [5.133, 8.571, 20.529], [8.492, 8.479, 20.558], [5.192, 5.858, 22.88], [8.534, 9.626, 18.932], [6.938, 3.375, 24.639], [0.587, 9.032, 18.09], [3.438, 9.992, 23.178], [9.674, 2.205, 16.122], [3.445, 6.181, 24.697], [6.731, 7.324, 20.337], [8.692, 0.602, 22.889], [9.693, 0.848, 14.58], [8.977, 6.95, 19.174], [4.279, 0.772, 15.646], [3.44, 0.936, 24.7], [2.802, 0.137, 18.542], [1.688, 0.604, 22.89], [5.188, 3.332, 22.685], [6.94, 9.993, 23.177], [10.741, 3.654, 17.067], [6.942, 6.182, 24.696], [9.046, 1.502, 19.681], [8.696, 3.326, 22.687], [8.693, 5.855, 22.885], [9.452, 2.374, 12.983], [5.223, 3.493, 20.581], [5.189, 2.082, 24.269], [5.193, 7.328, 24.275], [10.441, 6.18, 24.701], [10.442, 4.741, 23.173], [5.254, 8.498, 15.455], [1.692, 7.327, 24.28], [6.974, 4.602, 21.011], [6.943, 8.624, 24.649], [5.848, 2.738, 17.348], [5.191, 8.58, 22.693], [6.938, 0.935, 24.698], [9.179, 9.356, 14.792], [3.003, 8.59, 13.714], [4.136, 7.05, 14.193], [4.24, 9.551, 17.067], [2.528, 2.94, 15.599], [2.17, 4.338, 18.868], [1.42, 4.567, 15.776], [8.947, 8.408, 16.46], [6.193, 9.089, 14.357], [6.973, 9.783, 21.012], [8.462, 4.24, 18.879], [3.7, 7.11, 20.678], [7.876, 2.68, 14.977], [0.494, 2.073, 11.801], [3.45, 4.518, 21.072], [3.57, 5.497, 16.903], [5.335, 5.71, 14.748], [5.08, 3.081, 15.015], [6.684, 2.169, 20.205], [6.426, 1.555, 15.731], [4.612, 7.979, 18.532], [3.263, 6.097, 19.004], [5.992, 8.22, 13.093], [10.459, 3.398, 14.569], [8.462, 3.943, 12.355], [3.791, 2.204, 15.214], [10.802, 6.152, 16.155], [6.795, 5.737, 17.134], [10.746, 0.147, 19.127]]}, "run_times": ["melt and quench of 2 cells with the learned potential PET-MAD, 64 runs (172 atoms): 2,895 to 4,950 s each on 4 vCPUs (AMD EPYC, Intel Xeon).", "r²SCAN relaxation, 128 runs (172 atoms): 465 to 4,455 s each on 16 vCPUs (AMD EPYC, Intel Xeon).", "HSE06 single point, 4 runs (172 atoms): 569 to 924 s each on 16 vCPUs (AMD EPYC)."]}